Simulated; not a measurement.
{"formula": "Ba3ZrRu2O9", "space_group": "P6_3/mmc", "property": "magnetic moments under pressure", "method": {"name": "r²SCAN, from cells of slightly less and more volume with the shape and atoms relaxed, at 0 K", "program": "dft", "known_error": "In our tests of r²SCAN on three strongly magnetic metals, the net moment's fall with pressure was within 12% of the measured one in two of them, but three times too small in YFe₂, and in 29 crystals whose d ln m/d ln V was 1 or more, another meta-GGA found no magnetic order in half, and typically differed by a factor of two in the rest."}, "notes": ["The remaining notes are on the crystal's structure and ground state.", "Without a U, r²SCAN can turn an insulating oxide or halide with moments into a metal.", "r²SCAN can give a metal moments that are too large, or that the real one lacks, and can choose the wrong order."], "caution": "Some of these results are doubtful; see the notes after them.", "structure": {"cell": {"a": 5.804, "c": 14.29}, "sites": [["Ba", "2b", 0, 0, 0.25], ["Ba", "4f", "1/3", "2/3", 0.0922], ["Zr", "2a", 0, 0, 0], ["Ru", "4f", "1/3", "2/3", 0.6637], ["O", "6h", 0.5105, 0.021, 0.25], ["O", "12k", 0.1704, 0.3408, 0.5833]], "relaxed_in": "r²SCAN", "starting_structure": "a measured one from the Crystallography Open Database"}, "values": {"log_moment_slope_with_log_volume": 0.18, "hydrostatic_bulk_modulus_GPa": 143}, "ground_state": {"method": "r²SCAN", "program": "dft", "energy_above_hull_meV_per_atom": 6, "magnetic_order": "ferromagnetic", "kind_of_order_is_decided_in_this_method": false}, "notes_on_the_results": {"notes": ["With 2% less and more volume (steps of 0.02 in ln V), and the shape and atoms relaxed, in the same magnetic order, the pressure changes by +3.00 and −2.71 GPa, which is a bulk modulus of 143 GPa. Each 1% of volume changes a by 0.36% and c by 0.28%.", "The integral of the spin density's size, which is 0.14 μB per atom, changes by −0.14% when squeezed and by +0.58% when stretched, so d ln m/d ln V is 0.18. The net moment changes by −0.005 and +0.016 μB per formula unit.", "Its elastic constants didn't settle whether the structure is mechanically stable, and these results are for it with its symmetry kept.", "The remaining notes are on the crystal's structure and ground state.", "The magnetic order is undecided, since the lowest states are too close to rank with confidence.", "The Ru ions lie on a symmetry axis and, by a rough count from the net moment, may have their d level partly filled. Uniform strains that split it led to no clearly lower state, but no run started from a Jahn–Teller distortion that alternates from ion to ion. So r²SCAN could have missed a gap that needs such a distortion, or an order of the orbitals or charges.", "The ground state leaves out spin–orbit coupling, which is strong on Ru, and can change or remove the moments, and with them the order and any gap."]}, "run_times": {"this_property": ["r²SCAN relaxation in a fixed cell, 5 runs (30 atoms, 324 k-points, spin-polarised): from 50 s (4 steps) to 87 s (5 steps) on 16 vCPUs (AMD EPYC), summing to 5.6 min."]}}